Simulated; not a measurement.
{"formula": "ScPuF6", "space_group": "Fm-3m", "property": "effective masses", "method": {"name": "r²SCAN without spin–orbit coupling or phonons, as the bare bands' conductivity masses, averaged over each edge's carriers at 300 K", "program": "The DFT code and BoltzTraP2 26.3.1"}, "notes": ["The distance to the next band is the least at one k-point, among the states within 0.1 eV of the edge.", "The masses are averaged over magnetic domains.", "A density-of-states mass is that of one band with both spins which would hold as many carriers.", "The moments are held in their order, which a real crystal may have lost at 300 K. Another order, even of nearly the same energy, can halve or double a heavy mass.", "Values are capped at 50 mₑ. A heavier mass is only rough, and the interpolation's noise can make it far too light.", "In reality an actinide's 5f bands are much changed by spin–orbit coupling and by correlation, which are left out, so the figures for any edge that is made of them are only a rough guide.", "The remaining notes are on the crystal's structure and ground state.", "A partly filled 5f shell has several states in r²SCAN, and a calculation can end in one that is up to 0.1 eV per atom above the lowest, with another gap and another ranking of the magnetic orders.", "r²SCAN puts the filled 5f levels of plutonium too high and the empty ones too low, so the real gap may be much wider than r²SCAN's, as it was by 1.5 to 2 eV in our tests of three dioxides.", "With spin–orbit coupling a gap in r²SCAN is usually too narrow, so it needn't be nearer the real one than the gap without.", "r²SCAN can choose the wrong magnetic order, or give one to a crystal that really has none."], "caution": "Some of these results are doubtful; see the notes after them.", "values": {"electron_mass_mₑ": 16, "electron_density_of_states_mass_mₑ": 21, "effective_density_of_conduction_states_at_300_K_per_cm3": 2.4e+21, "conduction_bottom_at": "L", "distance_to_the_next_conduction_band_of_its_spin_eV": 0.0, "distance_to_the_conduction_bottom_of_the_other_spin_eV": 1.53, "hole_mass_mₑ": "over 50", "hole_density_of_states_mass_mₑ": 36, "effective_density_of_valence_states_at_300_K_per_cm3": 5.4e+21, "valence_top_at": "W", "distance_to_the_next_valence_band_of_its_spin_eV": 0.23, "distance_to_the_valence_top_of_the_other_spin_eV": "over 3"}, "structure": {"cell": {"a": 8.624}, "sites": [["Sc", "4a", 0, 0, 0], ["Pu", "4b", 0.5, 0.5, 0.5], ["F", "24e", 0.234, 0, 0]], "relaxed_in": "r²SCAN", "starting_structure": "a calculated one from the Alexandria database"}, "ground_state": {"method": "r²SCAN", "program": "dft", "energy_above_hull_meV_per_atom": 98, "magnetic_order": "ferromagnetic", "kind_of_order_is_decided_in_this_method": false}, "notes_on_the_results": {"notes": ["The valence band comes within 0.02 eV of its top at L too.", "Holes, whose edge lies at W: 1600 mₑ in all directions. Their band comes within 0.02 eV of that edge at L, where the gap counts as direct. Their density-of-states mass, that of one band with both spins which would hold as many carriers as all their valleys do, is 35.9 mₑ. At the edge's own wavevector, the next band of its spin lies 0.26 eV lower. Among the states within 0.1 eV of the edge, that vertical distance falls to about 0.23 eV. The other spin's edge lies about 4.94 eV lower.", "The gap of these bands, 1.31 eV, is well under HSE06's, 4.00, so their edges may be other states than the real ones, or have other shapes.", "The remaining notes are on the crystal's structure and ground state.", "The ground state's moments on plutonium are the spins alone, without the orbital moments that spin–orbit coupling brings. The real moments on plutonium, and their order, may be quite different, or they may vanish.", "The magnetic order is undecided, since the lowest states are too close to rank with confidence.", "A distortion to a lower symmetry strains the crystal by up to 0.5% and shifts atoms by up to 0.02 Å, which is averaged out in the structure that is given."], "on_the_method": {"known_error": "We have no test on magnets or on bands as narrow as its electrons' and holes', whose masses depend strongly on the functional, and whose real carriers often hop as small polarons."}}, "run_times": {"this_property": ["r²SCAN single point with band energies, 2 runs (8 atoms, 6×6×6 k-mesh, spin-polarised): 29 s (bands at 1 k-point) and 30 s (bands at 40 k-points) on 4 vCPUs (Intel Xeon).", "r²SCAN single point with band energies, 3 runs (8 atoms, 6×6×6 k-mesh, spin-polarised): from 18 s (bands at 230 k-points) to 40 s (bands at 320 k-points) on 16 vCPUs (Intel Xeon), summing to 88 s.", "BoltzTraP2, band interpolation and Boltzmann transport (8 atoms, 6 bands, 230 irreducible k-points): 6 s on 4 vCPUs (Intel Xeon).", "Together these used 28 vCPU-minutes."]}}